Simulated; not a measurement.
{"formula": "Ca6ON2F3", "space_group": "C2/m", "property": "relaxed structure and formation energy", "method": {"name": "r²SCAN", "program": "dft", "known_error": "On oxides and halides in our tests, it missed measured formation enthalpies by 0.07 eV per atom and volumes by 1% on average. Its competing phases and elements may have used any of our builds. Put on one zero, their energies agreed within 0.13 meV per atom in nine of ten, but about one magnetic run in fifty ended in another state."}, "notes": ["DFT took every step of the relaxation. No distortion of lower symmetry was looked for, except any that an order of spins or orbitals brings, so the crystal may be unstable against one.", "A label such as Ca1 counts that element's sites, in the structure's order.", "The formation energy is relative to fcc Ca, O₂ molecules, N₂ molecules and F₂ molecules.", "Our list of phases has no other structure of this formula, so none was compared.", "Its gap is called direct or indirect in the zone of the magnetic cell, which is twice as large as the crystal's primitive cell and folds its bands.", "r²SCAN can choose the wrong magnetic order, or give one to a crystal that really has none."], "caution": "Some of these results are doubtful; see the notes after them.", "structure": {"cell": {"a": 5.962, "b": 10.833, "c": 6.037, "beta": 105.02}, "sites": [["Ca", "4i", 0.2825, 0, 0.7852], ["Ca", "8j", 0.2236, 0.1674, 0.2253], ["O", "2a", 0, 0, 0], ["N", "4g", 0, 0.334, 0], ["F", "2d", 0, 0.5, 0.5], ["F", "4h", 0, 0.2244, 0.5]], "relaxed_in": "r²SCAN", "before_relaxation": {"source": "a calculated one from the Alexandria database", "space_group": "C2/m", "cell": {"a": 6.027, "b": 10.905, "c": 6.115, "beta": 105.17}, "sites": [["Ca", "4i", 0.2822, 0, 0.7864], ["Ca", "8j", 0.2252, 0.1681, 0.2236], ["O", "2a", 0, 0, 0], ["N", "4g", 0, 0.3341, 0], ["F", "2d", 0, 0.5, 0.5], ["F", "4h", 0, 0.2211, 0.5]]}}, "values": {"formation_energy_eV_per_atom": -2.5, "energy_above_hull_meV_per_atom": 77, "cohesive_energy_eV_per_atom": 4.8, "band_gap_eV": 0.92, "gap_is_direct": false, "least_direct_gap_eV": 1.17, "density_g_per_cm3": 3.01, "volume_Å3_per_atom": 15.69, "magnetic_order": "antiferromagnetic", "kind_of_order_is_decided_in_this_method": true, "net_moment_μB_per_formula_unit": 0.0, "dimensions_of_bonding": 3, "is_polar": false, "nearest_neighbours_Å": {"Ca–F": 2.33, "Ca–O": 2.38, "Ca–N": 2.39}, "neighbours": {"Ca1": "1 O at 2.38 Å, 2 N at 2.39 Å, 3 F (1 at 2.41 and 2 at 3.20 Å) and 1 Ca at 3.16 Å [CaON₂F₃ octahedron, uneven bonds, angles 82 to 99°]", "Ca2": "3 F (1 at 2.33, 1 at 2.46 and 1 at 2.71 Å), 2 N at 2.39 and 2.44 Å and 1 O at 2.44 Å [CaF₃N₂O octahedron, uneven bonds, angles 72 to 104°]", "O": "6 Ca (2 at 2.38 and 4 at 2.44 Å)", "N": "6 Ca (4 at 2.39 and 2 at 2.44 Å)", "F1": "6 Ca (2 at 2.41 and 4 at 2.71 Å, the nearest two 180° apart)", "F2": "6 Ca (2 at 2.33, 2 at 2.46 and 2 at 3.20 Å)"}, "lowest_mixture_of_other_formulas": [{"formula": "Ca2NF", "space_group": "I4_1/amd", "share_of_atoms": 0.667, "formation_energy_eV_per_atom": -2.265, "structure_is_from": "the Materials Project"}, {"formula": "CaO", "space_group": "Fm-3m", "share_of_atoms": 0.167, "formation_energy_eV_per_atom": -3.219, "structure_is_from": "the Materials Project"}, {"formula": "CaF2", "space_group": "Fm-3m", "share_of_atoms": 0.125, "formation_energy_eV_per_atom": -4.245, "structure_is_from": "the Materials Project"}, {"formula": "Ca", "share_of_atoms": 0.042}], "energy_above_that_mixture_meV_per_atom": 77}, "notes_on_the_results": {"notes": ["The hull is built from a list of measured and predicted phases of these elements, in the same method. Most of those were relaxed by a learned potential and then loosely by DFT, which in a few left the potential's cell as it was. Unlike the crystal, the competing phases and elements weren't searched for opposed orders of spins that no one atom holds, which could lower some of them.", "Through its 1 O, 2 N and 3 F, each Ca shares edges with 12 Ca, and corners with 6 Ca (Ca–O/F/N–Ca 151 to 180°).", "Started from a learned potential's guess instead, DFT relaxes the crystal into another form, which isn't clearly lower.", "Each spin is spread over several atoms or lies between them. The spin density's absolute value adds up to 0.91 μB per formula unit, and the moments within atomic spheres, without their signs, to 0.16. The state that counts as parallel spins has a net moment of 1.00 μB per formula unit."]}, "run_times": {"relaxation_and_ground_state": ["The learned potential PET-MAD, first guess at the structure, which DFT may not use (12 atoms): 13 s on 4 vCPUs (AMD EPYC).", "r²SCAN single point, 33 runs: from 7 s (12 atoms, 30 k-points, spin-polarised, light settings) to 4.5 min (24 atoms, 120 k-points, spin-polarised) on 4 vCPUs, summing to 31 min.", "r²SCAN single point, 11 runs: from 7 s to 14 s (both of those: 24 atoms, 40 k-points, spin-polarised, light settings) on 16 vCPUs, summing to 1.9 min.", "r²SCAN relaxation, 5 runs (12 atoms): from 8 s (200 k-points, 3 steps) to 17 s (6×6×6 k-mesh, 6 steps) on 16 vCPUs (AMD EPYC), summing to 59 s.", "r²SCAN single point with band energies, 2 runs (24 atoms, 120 k-points, spin-polarised): 48 s (bands at 106 k-points) and 96 s (bands at 215 k-points) on 16 vCPUs (Intel Xeon).", "r²SCAN single point with band energies (24 atoms, 120 k-points, bands at 15 k-points, spin-polarised): 5.8 min on 4 vCPUs (Intel Xeon).", "Together these used 3.9 vCPU-hours."]}}